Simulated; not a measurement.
{"formula": "CoCO3", "space_group": "R-3c", "property": "the elastic constants, and the bulk, shear and Young's moduli", "method": {"name": "small strains, starting from the crystal as relaxed in rev-vdW-DF2", "program": "VASP 6.6.1", "run_in": "rev-vdW-DF2", "as_run": ["VASP strained the relaxed crystal, in rev-vdW-DF2."], "by_quantity": ["bulk modulus: rev-vdW-DF2, Hill's mean"], "in_general": "The cell is strained slightly along each independent direction, its atoms are relaxed, and the elastic constants are read from the stresses, in the ground state's own method and magnetic order. The moduli are Hill's means for a dense polycrystal at 0 K. They say how a perfect crystal gives at first, and nothing of when it yields or breaks. Our DFT code, VASP or ABINIT gives the forces and stresses, and our own scripts fit the constants to them. Outside our DFT code they also relax the atoms, and they correct VASP's stress for its cutoff."}, "notes": ["VASP strained the relaxed crystal, in rev-vdW-DF2."], "structure": {"cell": {"a": 4.659, "c": 14.777}, "sites": [["Co", "6b", 0, 0, 0], ["C", "6a", 0, 0, 0.25], ["O", "18e", 0.2781, 0, 0.25]], "relaxed_in": "rev-vdW-DF2", "starting_structure": "a measured one from the Crystallography Open Database"}, "values": {"bulk_modulus_in_GPa": 127, "shear_modulus_in_GPa": 56, "Young's_modulus_in_GPa": 146}, "notes_on_the_results": {"notes": ["Elastic constants in GPa (atoms relaxed under strains of about 1%, x along a and y in the plane of a and b): C₁₁ = 244, C₁₂ = 112, C₁₃ = 80.6, C₃₃ = 154, C₄₄ = 50.7, C₁₄ = 13.3.", "A polycrystal, by Hill's mean: bulk modulus 127 GPa, shear modulus 55.9 GPa, Young's modulus 146 GPa, Poisson's ratio 0.31."]}, "run_times": {"this_calculation": ["The learned potential PET-OMat, finite-difference Hessian to precondition DFT's relaxation, 5 runs (10 atoms): 11 to 13 s each on 4 vCPUs (AMD EPYC), summing to 63 s.", "VASP, rev-vdW-DF2 relaxation in a fixed cell for the elastic constants, 5 runs (10 atoms, 13×13×13 k-mesh, spin-polarised): from 10 min (1 step) to 84 min (3 steps) on 16 vCPUs (AMD EPYC), summing to 4.9 h.", "Together these used 79 vCPU-hours."]}}